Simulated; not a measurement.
{"formula": "Sr2YSbO6", "space_group": "R-3", "property": "relaxed structure and formation energy", "method": {"name": "r²SCAN", "program": "dft", "known_error": "On oxides and halides in our tests, it missed measured formation enthalpies by 0.07 eV per atom and volumes by 1% on average. Its competing phases and elements may have used any of our builds. Put on one zero, their energies agreed within 0.13 meV per atom in nine of ten, but about one magnetic run in fifty ended in another state."}, "notes": ["A learned potential took the relaxation's first steps, and DFT finished it. No distortion of lower symmetry was looked for, except any that an order of spins or orbitals brings, so the crystal may be unstable against one.", "The values with spin–orbit coupling rest on a further run, with no atom moved. All the others leave it out.", "The hull is built from a list of measured and predicted phases of these elements, in the same method. Most of those were relaxed by a learned potential and then loosely by DFT, which in a few left the potential's cell as it was.", "In our tests the cohesive energies of 22 transition metals missed by 0.4 eV per atom on average, and a compound carries its elements' errors in proportion.", "Through its 9 O, Sr shares faces with 1 Y and 1 Sb, edges with 6 Sr, 3 Y and 3 Sb, and corners with 6 Sr. Through its 6 O, Y shares faces with 2 Sr, edges with 6 Sr, and corners with 6 Sb. Through its 6 O, Sb shares faces with 2 Sr, edges with 6 Sr, and corners with 6 Y.", "The gap in r²SCAN is typically 20 to 30% too narrow, by our tests."], "values": {"formation_energy_eV_per_atom": -2.937, "energy_above_hull_meV_per_atom": 7, "cohesive_energy_eV_per_atom": 5.67, "band_gap_eV": 4.77, "gap_is_direct": false, "least_direct_gap_eV": 4.94, "density_g_per_cm3": 5.67, "volume_Å3_per_atom": 14.1, "magnetic_order": "none", "formation_energy_with_spin_orbit_eV_per_atom": -2.933, "band_gap_with_spin_orbit_eV": 4.77, "least_direct_gap_with_spin_orbit_eV": 4.94, "dimensions_of_bonding": 3, "is_polar": false, "nearest_neighbours_Å": {"Sb–O": 1.99, "Y–O": 2.22, "Sr–O": 2.54}, "neighbours": {"Sr": "9 O (3 at 2.54, 3 at 2.85 and 3 at 3.02 Å) [3 more O at 3.35 Å]", "Y": "6 O at 2.22 Å [YO₆ octahedron]", "Sb": "6 O at 1.99 Å [SbO₆ octahedron]", "O": "1 Sb at 1.99 Å, 1 Y at 2.22 Å and 3 Sr (1 at 2.54, 1 at 2.85 and 1 at 3.02 Å)"}, "shortest_distances_of_other_pairs_Å": {"Sr–Sb": 3.48, "Sr–Y": 3.57}, "lowest_mixture_of_other_formulas": [{"formula": "Sr6Sb2O11", "space_group": "P1", "share_of_atoms": 0.633, "formation_energy_eV_per_atom": -2.655, "structure_is_by_analogy": true}, {"formula": "Y3SbO7", "space_group": "Cmcm", "share_of_atoms": 0.367, "formation_energy_eV_per_atom": -3.247, "structure_is_from": "the Materials Project"}], "energy_above_that_mixture_meV_per_atom": -65}, "structure": {"cell": {"a": 5.874, "c": 14.157}, "sites": [["Sr", "6c", 0, 0, 0.254], ["Y", "3a", 0, 0, 0], ["Sb", "3b", 0, 0, 0.5], ["O", "18f", 0.0233, 0.4427, 0.2471]], "relaxed_in": "r²SCAN", "before_relaxation": {"source": "a calculated one from the Alexandria database", "space_group": "R-3", "cell": {"a": 5.933, "c": 14.313}, "sites": [["Sr", "6c", 0, 0, 0.2548], ["Y", "3a", 0, 0, 0], ["Sb", "3b", 0, 0, 0.5], ["O", "18f", 0.0232, 0.4398, 0.2474]]}}, "notes_on_the_results": {"notes": ["The formation energy is relative to fcc Sr (ferromagnetic in r²SCAN, unlike the real metal; the moments lower that metal by about 8 meV per Sr atom), hcp Y (ferromagnetic in r²SCAN, unlike the real metal; the moments lower that metal by about 40 meV per Y atom), rhombohedral Sb and O₂ molecules.", "The crystal lies 7 meV per atom above another structure of this formula, one from the Materials Project in space group P2_1/c. That structure has a formation energy of −2.944 eV per atom and 14.1 Å³ per atom, and is listed with 20 atoms in its primitive cell. On its own mesh of k-points, that structure's gap is 4.8 eV in r²SCAN. The Materials Project or the COD lists a sample in that space group.", "No moments survive from a start with parallel spins.", "The band gap is indirect, from the zone-boundary point k = (0, 0.5, 1) to Γ. The least direct gap lies at Γ. Here k is in the reciprocal axes of the conventional cell."]}, "run_times": {"relaxation_and_ground_state": ["The learned potential PET-MAD, first guess at the structure, which DFT may not use (10 atoms): 17 s on 4 vCPUs (AMD EPYC).", "r²SCAN single point, 3 runs (10 atoms): from 6 s (50 k-points) to 10 s (7×7×7 k-mesh) on 4 vCPUs (AMD EPYC), summing to 24 s.", "r²SCAN relaxation (10 atoms, 4×4×4 k-mesh, 5 steps): 9 s on 4 vCPUs (AMD EPYC).", "r²SCAN single point with band energies, 2 runs (10 atoms, 4×4×4 k-mesh): 7 s (bands at 25 k-points) and 11 s (bands at 81 k-points) on 4 vCPUs (AMD EPYC).", "r²SCAN+SOC single point with band energies (10 atoms, 50 k-points, bands at 8 k-points): 13 s on 4 vCPUs (AMD EPYC).", "Together these used 5.4 vCPU-minutes."]}}